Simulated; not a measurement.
{"formula": "C10H12FeN6O2PdS4", "space_group": "P-1", "property": "infrared spectrum", "method": {"name": "r²SCAN+rVV10, from the harmonic vibrations at Γ and the Born charges, with those charges from Berry phases, and with the electronic permittivity in HSE06", "program": "dft", "known_error": "In our tests of r²SCAN on 200 measured infrared and Raman lines of 41 crystals, half of the frequencies were within 1.6% and nine in ten within 7%, soft ones worst, but no intensity was compared with a measurement; none of those tests was on a magnet."}, "notes": ["By symmetry, the optical modes are 51Ag, seen in Raman spectra alone; and 54Au, seen in infrared spectra alone.", "Only a few kinds of bond are examined in naming a mode's motion, so it may also stretch others.", "The lines are at their harmonic, transverse frequencies. Stability away from Γ wasn't calculated. Intensities are areas, averaged over directions and for a mole of the formula as it's written. A relative one has the largest as 100, and is null where symmetry forbids the line. Only the main shares of the kinetic energy are given.", "The remaining notes are on the crystal's structure and ground state.", "Without a U, the gap in r²SCAN+rVV10 of a compound with moments on an open d shell can be several times too narrow.", "r²SCAN+rVV10 can choose the wrong magnetic order, or give one to a crystal that really has none."], "caution": "The crystal's structure or ground state is in some doubt; see the notes after the results.", "values": {"infrared_active_lines": 54, "strongest_line_cm-1": null}, "structure": {"cell": {"a": 7.306, "b": 7.803, "c": 8.214, "alpha": 90.89, "beta": 92.73, "gamma": 69.87}, "sites": [["Fe", "1a", 0, 0, 0], ["Pd", "1h", 0.5, 0.5, 0.5], ["C", "2i", 0.0147, 0.4263, 0.3509], ["C", "2i", 0.0167, 0.3245, 0.4888], ["C", "2i", 0.2853, 0.8932, 0.3241], ["C", "2i", 0.3004, 0.1841, 0.9176], ["C", "2i", 0.3597, 0.6885, 0.8396], ["O", "2i", 0.0967, 0.2095, 0.921], ["N", "2i", 0.0023, 0.3982, 0.6373], ["N", "2i", 0.1868, 0.9537, 0.2075], ["N", "2i", 0.2233, 0.8064, 0.884], ["H", "2i", 0.0267, 0.366, 0.2301], ["H", "2i", 0.0362, 0.2739, 0.8173], ["H", "2i", 0.0296, 0.1822, 0.4793], ["H", "2i", 0.3191, 0.314, 0.8929], ["H", "2i", 0.3664, 0.1345, 0.0369], ["H", "2i", 0.3701, 0.0851, 0.824], ["S", "2i", 0.4175, 0.8179, 0.4919], ["S", "2i", 0.4465, 0.4784, 0.2166]], "relaxed_in": "r²SCAN+rVV10", "starting_structure": "a measured one from the Crystallography Open Database"}, "ground_state": {"method": "r²SCAN+rVV10", "program": "dft", "energy_above_hull_meV_per_atom": 281, "magnetic_order": "antiferromagnetic", "kind_of_order_is_decided_in_this_method": false}, "notes_on_the_results": {"notes": ["In our tests HSE06's electronic permittivity was 5% below the measured one in MnO, and 7 to 25% below PBEsol+U's in four oxides. In r²SCAN+rVV10 the least direct gap is only 0.30 eV, just under our limit of 0.3 eV, below which the response to a field may not be converged. So the spectrum's numbers are only as calculated, and none but the number of lines counts as a value.", "The Born charges, as means over directions and each element's atoms, are 1.18 for Fe, 0.28 for Pd, 0.26 for C, −1.33 for O, −0.40 for N, 0.17 for H and −0.26 for S. A line's dipole needn't follow from the mean Born charges, since their principal values run from 0.24 to 2.91 for Fe, from −0.55 to 0.90 for Pd, from −0.24 to 1.12 for C, from −1.71 to −0.77 for O, from −0.90 to −0.09 for N, from −0.21 to 1.77 for H and from −1.14 to 0.41 for S.", "The remaining notes are on the crystal's structure and ground state.", "Its volume ends 5% smaller than in the measured structure from which it began. The calculation leaves out thermal and zero-point expansion.", "With one of its ions in another spin state, the crystal lies about as low, and the real one may be in that state."]}, "run_times": {"this_property": ["r²SCAN+rVV10 finite-difference Γ-point phonons with their ground state (72 atoms, 56 k-points, spin-polarised): 4.0 h on 16 vCPUs (AMD EPYC).", "r²SCAN+rVV10 single point with Berry-phase polarisation, 109 runs (72 atoms, 80 k-points, spin-polarised): 84 s to 7.1 min each on 16 vCPUs, summing to 4.3 h.", "HSE06 single point (72 atoms, 12 k-points, spin-polarised): 3.2 min on 16 vCPUs (Intel Xeon).", "HSE06 DFPT permittivity and Born charges with their ground state (72 atoms, 12 k-points, further k-points of its own for the field's response, spin-polarised): 68 min on 32 vCPUs (Intel Xeon).", "Together these used 170 vCPU-hours."]}}